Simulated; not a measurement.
{"formula": "C11H18O3", "space_group": "P2_1", "property": "orbital make-up of the electronic states", "method": {"name": "r²SCAN+rVV10, with Löwdin's projections of the states", "program": "our DFT code", "known_error": "In our tests on 61 crystals, our DFT code and VASP agreed within 0.05 eV on a centre and 1 point on a share nine times in ten, but another choice of orbitals often changes a share by 10 to 60% of itself, and typically moves a centre by 0.1 eV, or by 0.3 for an early metal's d and 0.7 for a metal's p."}, "notes": ["Our DFT code projects the states on free atoms' orbitals, made orthogonal by Löwdin's method, and our own script averages over energy, so counts and shares are approximate.", "A shell's centre is the mean energy of the middle 80% of its filled states, over all its element's atoms, and its marks are the means around their 10% and 90% points. Its count includes its share of the bonds, so a formally empty shell has one too.", "What a shell has below the lowest energy that is counted, as in the 2s bands of N, O and F, is left out, so its count can be short.", "Energies are from the valence-band top, and states are counted down to −12 eV. A shell may have gaps between its marks, so its centre is a mean and needn't be a level. Weight in a distant band can pull a mark far out, and the centre too.", "The shares of the highest filled and the lowest empty state are means over any states that are degenerate with them. Those within 0.3 eV can differ, since a flatter band nearby can outweigh that state.", "The rest of the states lies in shells that aren't named, such as most elements' outer s, or in no orbital, as between the atoms.", "The remaining notes are on the crystal's structure and ground state.", "In a crystal of molecules, the gap in r²SCAN+rVV10 was typically 35 to 45% narrower than by G₀W₀ in our tests."], "structure": {"cell": {"a": 7.436, "b": 6.486, "c": 10.998, "beta": 90.55}, "sites": [["C", "2a", 0.0376, 0, 0.1509], ["C", "2a", 0.1844, 0.7323, 0.3686], ["C", "2a", 0.2094, 0.5757, 0.1609], ["C", "2a", 0.2322, 0.7574, 0.5839], ["C", "2a", 0.2334, 0.9668, 0.1885], ["C", "2a", 0.2507, 0.5398, 0.5393], ["C", "2a", 0.2502, 0.8823, 0.4665], ["C", "2a", 0.2701, 0.7509, 0.2445], ["C", "2a", 0.3246, 0.0639, 0.975], ["C", "2a", 0.3594, 0.8168, 0.6865], ["C", "2a", 0.3638, 1.0041, 0.0877], ["H", "2a", -0.0006, 0.901, 0.0746], ["H", "2a", 0.0158, 0.1595, 0.1224], ["H", "2a", 0.0537, 0.4683, 0.7743], ["H", "2a", 0.0375, 0.7396, 0.3621], ["H", "2a", 0.063, 0.5597, 0.1616], ["H", "2a", 0.0918, 0.7706, 0.613], ["H", "2a", 0.1878, 0.0921, 0.9446], ["H", "2a", 0.2084, 0.1708, 0.5096], ["H", "2a", 0.2668, 0.4286, 0.1896], ["H", "2a", 0.2502, 0.6042, 0.0672], ["H", "2a", 0.2657, 0.0792, 0.2602], ["H", "2a", 0.3355, 0.7256, 0.7681], ["H", "2a", 0.3393, 0.9789, 0.7095], ["H", "2a", 0.3929, 0.917, 0.4508], ["H", "2a", 0.416, 0.7401, 0.2595], ["H", "2a", 0.43, 0.0875, 0.9093], ["H", "2a", 0.4996, 0.7972, 0.6598], ["H", "2a", 0.5044, 0.978, 0.112], ["O", "2a", 0.146, 0.063, 0.4633], ["O", "2a", 0.2286, 0.5294, 0.4188], ["O", "2a", 0.283, 0.3849, 0.5983]], "relaxed_in": "r²SCAN+rVV10", "starting_structure": "a measured one from the Crystallography Open Database"}, "values": {"filled_shells": {"C 2p": {"electrons_per_atom": 2.9, "centre_eV": -4.21, "lower_mark_eV": -8.3, "upper_mark_eV": -1.2}, "H 1s": {"electrons_per_atom": 0.7, "centre_eV": -4.56, "lower_mark_eV": -9.6, "upper_mark_eV": -1.9}, "O 2p": {"electrons_per_atom": 4.6, "centre_eV": -3.76, "lower_mark_eV": -8.2, "upper_mark_eV": -0.8}}, "shares_within_0.3_eV_of_the_valence_band_top_percent": {"C 2p": 70, "O 2p": 24, "H 1s": 5, "the rest": 2}, "shares_within_0.3_eV_of_the_conduction_band_bottom_percent": {"C 2p": 52, "O 2p": 31, "H 1s": 9, "the rest": 9}, "shares_of_the_highest_filled_state_percent": {"C 2p": 90, "H 1s": 5, "O 2p": 4, "the rest": 1}, "shares_of_the_lowest_empty_state_percent": {"C 2p": 50, "O 2p": 30, "H 1s": 9, "the rest": 11}}, "ground_state": {"method": "r²SCAN+rVV10", "program": "our DFT code", "energy_above_hull_meV_per_atom": 136, "magnetic_order": "none"}, "notes_on_the_results": {"notes": ["The remaining notes are on the crystal's structure and ground state.", "Its volume ends 6% smaller than in the measured structure from which it began. The calculation leaves out thermal and zero-point expansion."]}, "run_times": {"this_property": ["Our DFT code, r²SCAN+rVV10 single point with density of states (64 atoms, 48 k-points, 360-point k-mesh for the density of states): 3.8 min on 16 vCPUs (Intel Xeon)."]}}